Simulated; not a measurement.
{"formula": "ScMg2In4", "space_group": "Cmmm", "property": "optical response and colour of a metal", "method": {"name": "r²SCAN", "program": "dft", "known_error": "In our tests on 21 metals, its reflectance near 633 nm missed the measured one by 4 percentage points in the median, but by 19 to 28 in copper, TiN and AuAl₂, and in an earlier test by 38 in VN."}, "notes": ["The spectrum is that of independent particles, without local fields or spin–orbit coupling. The free electrons' damping isn't calculated, but taken as 0.1 eV. The transitions between bands are smeared by 0.1 eV, and their lifetimes, which would smooth peaks and dips, are left out.", "A reflectance is a flat surface's at normal incidence, and the colour is that of its mirror reflection in daylight. They and ε are means over polarisations. The film is free-standing and has that mean ε, and the sunlight is AM1.5G. The sphere is far smaller than the wavelength, and a value for a range is a mean over photon energy.", "The lowest plasmon is taken as the first energy at which ε₁ rises through zero with an ε₂ under 2, or under 5 if that zero is sharp. The strongest peak of energy loss can lie far higher. Over 8 eV ε₁ often grazes zero, so the plasmon can be many eV wide, and another zero could have counted. Its energy hasn't been tested against measurement."], "structure": {"cell": {"a": 8.426, "b": 9.021, "c": 4.493}, "sites": [["Sc", "2a", 0, 0, 0], ["Mg", "4h", 0.2905, 0, 0.5], ["In", "4e", 0.25, 0.25, 0], ["In", "4j", 0, 0.2263, 0.5]], "relaxed_in": "r²SCAN", "starting_structure": "a calculated one from the Alexandria database"}, "values": {"unscreened_plasma_energy_of_free_electrons_eV": 4.83, "least_unscreened_plasma_energy_over_polarisations_eV": 4.22, "polarisation_of_plasmon_and_onset": "along c", "lowest_plasmon_eV": 11.74, "interband_onset_eV": null, "reflectance_percent": {"450 nm": 64, "550 nm": 66, "633 nm": 64, "650 nm": 65}, "permittivity_at_633_nm": {"ε1": -9.6, "ε2": 21}, "interband_ε2": {"0.5 eV": 72, "0.75 eV": 54, "1 eV": 48, "1.25 eV": 43, "1.5 eV": 34, "2 eV": 21, "3 eV": 12, "5 eV": 4.6}, "plasmonic_quality_−ε1/ε2_at_633_nm": 0.46, "colour_CIELAB": {"L*": 85, "a*": -2, "b*": 1, "C*": 3}, "sunlight_absorbed_by_an_opaque_piece_percent": 31, "daylight_through_a_10_nm_film_percent": 20, "width_of_hyperbolic_range_eV": 0.0, "absorption_of_a_small_sphere_in_water_um2_per_um3": {"400 to 700 nm": 15, "700 to 1350 nm": 3.7}, "mean_interband_ε2_from_800_to_2500_nm": 49}, "ground_state": {"method": "r²SCAN", "program": "dft", "energy_above_hull_meV_per_atom": 65, "magnetic_order": "none"}, "notes_on_the_results": {"notes": ["The free electrons' plasma energy is 4.83 eV (5.0 along a, 4.2 along b and 5.2 along c). The plasmon is given for light polarised along c, where the crystal conducts best. With the transitions between bands, the lowest plasmon lies at 11.74 eV, where that polarisation's ε₁ rises through zero and ε₂, with the free electrons' part, is 0.12.", "For light polarised along c, the ε₂ of the transitions between bands is already over 1 at 0.3 eV, the lowest energy that is looked at, so no onset is given. A clear window, in which it stays under 1 just above the plasmon, is looked for only where the plasmon lies under 5 eV.", "At 633 nm, by axis, ε is −19 + 22i along a, −6.5 + 21i along b and −3.6 + 20i along c. Depending on the polarisation, it reflects 74% along a, 61% along b and 57% along c, a contrast of 17 points.", "The absorption of a small sphere of it in water has no strong, clear peak between 0.5 and 5 eV, but rises to 88 μm² per μm³ by 5 eV. The sphere's plasmon needs ε₁ near −3.5 and a small ε₂.", "From 1.02 eV to 1.14 eV, ε₁ is negative for one polarisation and positive for another. But to count as hyperbolic it has to be larger in size than ε₂ in both, and no such range is 0.05 eV wide. Within that stretch it comes nearest at 1.08 eV, where ε is −24 + 52i along a, 1.8 + 42i along b and −22 + 45i along c."]}, "run_times": {"this_property": ["r²SCAN single point with independent-particle optics (7 atoms, 350 k-points, 175-point k-mesh for the optics, 96 bands, k·p interpolation between the k-points): 82 s on 4 vCPUs (Intel Xeon)."]}}